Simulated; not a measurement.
{"formula": "GaAsO4", "space_group": "C222_1", "property": "dielectric response", "method": {"name": "r²SCAN perturbation theory, at 0 K", "program": "dft", "known_error": "In our tests against measurements, in r²SCAN, electronic permittivities of main-group and closed-shell compounds were typically 4% too high (65 crystals), and static ones under 20 were 4% off (85, mostly measured at room temperature)."}, "notes": ["The indices and the reflectance, at normal incidence, hold well below the gap and above the vibrations, and the polarisability is by Clausius and Mossotti's relation. A single permittivity is a mean over directions, and the single index and the reflectance follow from the mean electronic permittivity. The principal indices are listed lowest first, and the birefringence is their spread.", "Tensors have x along a and y in the plane of a and b, and a Born tensor is that of the atom at its site's listed position, with a row for each direction of the field. An element's sites are numbered in the structure's order.", "The listed frequencies are harmonic, at Γ and transverse, with each degenerate set given once. Stability away from Γ wasn't calculated.", "The static permittivity is for a cell that keeps its shape, so it leaves out any part from a piezoelectric strain.", "The remaining notes are on the crystal's structure and ground state.", "A real form can lie above another if it is made at high pressure or temperature. DFT can also misrank two forms, as r²SCAN puts rutile above anatase, and hcp Co above bcc.", "The gap in r²SCAN is typically 20 to 30% too narrow, by our tests."], "caution": "The crystal's structure or ground state is in some doubt; see the notes after the results.", "values": {"static_permittivity": 5.3, "electronic_permittivity": 2.75, "ionic_permittivity": 2.55, "refractive_index": 1.66, "principal_refractive_indices": [1.655, 1.66, 1.661], "birefringence": 0.006, "reflectance_below_the_gap": 0.061, "electronic_polarisability_Å3_per_formula_unit": 7.82, "static_permittivity_tensor": [[5.63, 0, 0], [0, 5.64, 0], [0, 0, 4.62]], "electronic_permittivity_tensor": [[2.76, 0, 0], [0, 2.75, 0], [0, 0, 2.74]], "born_charges_e": [{"site": "Ga", "mean": 2.98, "tensor": [[3.05, 0, 0], [0, 3.0, -0.44], [0, 0.69, 2.89]]}, {"site": "As", "mean": 3.49, "tensor": [[3.46, 0, -0.57], [0, 3.54, 0], [0.83, 0, 3.46]]}, {"site": "O1", "mean": -1.63, "tensor": [[-1.34, 0.61, 0.45], [0.49, -1.88, -0.63], [0.23, -0.7, -1.67]]}, {"site": "O2", "mean": -1.6, "tensor": [[-1.91, -0.58, -0.49], [-0.66, -1.39, -0.4], [-0.66, -0.28, -1.5]]}], "infrared_active_frequencies_cm-1": [67, 100, 125, 144, 153, 176, 231, 245, 249, 265, 298, 323, 328, 449, 465, 516, 543, 553, 578, 853, 855, 855, 872, 918, 955], "permittivity_that_each_adds": [0.0, 0.0, 0.15, 0.05, 0.0, 0.21, 0.44, 0.0, 0.03, 0.48, 0.0, 0.03, 0.09, 0.15, 0.12, 0.02, 0.2, 0.0, 0.01, 0.19, 0.19, 0.0, 0.15, 0.0, 0.0], "other_optical_frequencies_cm-1": [126, 207, 258, 317, 423, 534, 848, 924], "highest_polar_longitudinal_frequency_cm-1": 967}, "structure": {"cell": {"a": 7.045, "b": 7.067, "c": 7.144}, "sites": [["Ga", "4a", 0.1755, 0, 0], ["As", "4b", 0, 0.3291, 0.25], ["O", "8c", 0.0215, 0.2025, 0.0515], ["O", "8c", 0.1922, 0.4671, 0.282]], "relaxed_in": "r²SCAN", "starting_structure": "a calculated one from the Materials Project"}, "ground_state": {"method": "r²SCAN", "program": "dft", "energy_above_hull_meV_per_atom": 13, "magnetic_order": "none"}, "notes_on_the_results": {"notes": ["Of the 2.55 that the ions add to the mean permittivity, 0.48 comes from the vibration at 265 cm⁻¹ (kinetic energy 43% O, 32% Ga and 24% As), 0.44 from that at 231 cm⁻¹ (56% O and 42% Ga) and 0.21 from that at 176 cm⁻¹ (59% O, 27% Ga and 13% As). The lowest vibration that adds 0.1 or more is at 125 cm⁻¹ (56% O and 40% As), and adds 0.15. The polar vibrations' mean frequency, weighted by what each adds and taken over inverse squares, is 257 cm⁻¹.", "The lowest optical vibration's kinetic energy is 52% O, 26% Ga and 22% As, and the highest one's 85% O and 15% As.", "The remaining notes are on the crystal's structure and ground state.", "The crystal lies 13 meV per atom above another structure of this formula, a measured one (COD 1518033) in space group P3_121."]}, "run_times": {"this_property": ["r²SCAN DFPT Γ-point phonons, permittivity and Born charges with their ground state (12 atoms, 72 k-points, further k-points of its own for the field's response): 74 s on 16 vCPUs (Intel Xeon)."]}}